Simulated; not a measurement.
{"formula": "MgMn6P4", "space_group": "P-6m2", "property": "electric field gradients and quadrupole couplings", "method": {"name": "r²SCAN", "program": "dft", "known_error": "In our tests on 74 crystals, none a known magnet or with a U, 83 quadrupole couplings lay typically 10% from the measured ones, but small ones can be far off, and in four salts with nearly degenerate d orbitals Fe's Mössbauer splittings were mostly 1.6 to 3 times too large."}, "notes": ["The gradients are for atoms at rest. Vzz is the tensor's principal value of largest size. A coupling is the size of eQVzz/h, for the isotope's tabulated quadrupole moment Q (Stone, IAEA, INDC(NDS)-0833, 2021). A site's number counts its element's sites in the structure's order.", "The remaining notes are on the crystal's structure and ground state.", "A non-collinear magnetic order, of which none was calculated, may be lower.", "r²SCAN can give a metal moments that are too large, or that the real one lacks, and can choose the wrong order."], "caution": "Some of these results are doubtful; see the notes after them.", "values": {"sites": {"Mg": {"Vzz_1e21_V_per_m2": 0.17, "asymmetry": 0.64, "isotope": "25Mg", "quadrupole_coupling_size_MHz": 0.806, "highest_NQR_line_MHz": 0.226}, "Mn1": {"Vzz_1e21_V_per_m2": -3.33, "asymmetry": 0.3, "Vzz_axis": "at right angles to c (towards a neighbouring P)", "isotope": "55Mn", "quadrupole_coupling_size_MHz": 26.5, "highest_NQR_line_MHz": 7.82}, "Mn2": {"Vzz_1e21_V_per_m2": -3.25, "asymmetry": 0.53, "isotope": "55Mn", "quadrupole_coupling_size_MHz": 26.0, "highest_NQR_line_MHz": 7.42}, "P1": {"Vzz_1e21_V_per_m2": -1.4, "asymmetry": 0.13}, "P2": {"Vzz_1e21_V_per_m2": -2.05, "asymmetry": 0.13}}}, "structure": {"cell": {"a": 6.961, "c": 3.364}, "sites": [["Mg", "1a", 0, 0, 0], ["Mn", "3j", 0.5335, 0.4665, 0], ["Mn", "3k", 0.2015, 0.7985, 0.5], ["P", "1c", "1/3", "2/3", 0], ["P", "3k", 0.8206, 0.1794, 0.5]], "relaxed_in": "r²SCAN", "starting_structure": "a calculated one, made by putting other elements into a structure from the Materials Project or the Crystallography Open Database and relaxing it with the learned potential PET-OMat"}, "ground_state": {"method": "r²SCAN", "program": "dft", "energy_above_hull_meV_per_atom": 25, "magnetic_order": "antiferromagnetic"}, "notes_on_the_results": {"notes": ["By Löwdin's projections, Mn1's d orbitals hold 5.86 electrons, and dxy + dx²−y² − (dxz + dyz)/2 − dz² is −0.14, with z along the axis of Vzz; Mn2's d orbitals hold 6.02 electrons, and dxy + dx²−y² − (dxz + dyz)/2 − dz² is −0.04, with z along the axis of Vzz. These counts move charge from anions to cations, so they compare only between sites with like neighbours, and to about 0.03 electron. A positive imbalance makes Vzz more positive, but uneven p orbitals, which aren't counted, often outweigh it.", "At Mg, P1 and P2, a coarser mesh of k-points may change the gradient by up to a quarter, or by 0.04 × 10²¹ V/m² where it is small.", "The gradients are those of the magnetic state, whose order, uneven filling of the orbitals or slight distortion can give a site a gradient or an asymmetry that the structure's symmetry forbids. Where it makes a site's atoms differ, the largest is given. Vzz runs from −3.33 to −2.38 at Mn1, from −3.25 to +2.56 at Mn2 and from −2.05 to +1.17 at P2. An NQR line leaves out the hyperfine field of that order, which would split it.", "The remaining notes are on the crystal's structure and ground state.", "In its magnetic order, a distortion shifts atoms by up to 0.03 Å, which is averaged out in the structure that is given."]}, "run_times": {"this_property": ["r²SCAN single point with electric field gradients, 2 runs (22 atoms, spin-polarised): 66 s (300 k-points) and 1.9 min (672 k-points) on 16 vCPUs (AMD EPYC).", "r²SCAN single point (22 atoms, 360 k-points, spin-polarised): 1.7 min on 16 vCPUs (AMD EPYC).", "Together these used 74 vCPU-minutes."]}}